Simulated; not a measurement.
{"series": "Core levels of the products of the adsorption of the compounds MMe3 on bare β-Si₃N₄(0001)", "what_changes": "the central atom M", "about": "These values are gathered from the members' own records, and the series may have further members that aren't given here. A pair of members is compared in the methods that have both. The methods disagree on it if two put it in opposite orders, each by more than any stated margin, and it's otherwise too close to tell if one is within that margin. Signs are counted likewise. A percentage is null where the mean size is within the margin. Agreement between methods doesn't show that they're right.", "quantities": [{"quantity": "shift of the named atom's line from the free molecule's, in eV", "methods_and_checks": ["Plane-wave PAW DFT in VASP 6.6.1, as the difference of total energies with and without a core hole, corrected on a surface for the hole's periodic images. Each functional takes the same structure, which r²SCAN+rVV10 in our DFT code relaxed, mostly from a learned potential's proposal. Each element's binding energies are tied to one measured line, so the functionals' agreement on their size shows little, and it's their changes between members that test them. The runs have a frozen core, and on our test molecules r²SCAN's 2p shifts of Al, Si, P and S were on average 6 to 7% larger than all-electron PySCF's, by up to 0.6 eV, and some metals' were off by as large a share or more. A small shift whose initial- and final-state parts nearly cancel can be off by a larger one. A member with unlike atoms of an element gives the sort that its note names. Unless the quantity names an element, that atom can be of another element from one member to the next, as the one that binds comes first. Outside metals each face has its own zero, its vacuum level, so a change of binding energy between faces includes that of their potentials, and spectra wouldn't show it as it stands. Members can differ in their site and coverage, and their own records have the known errors."], "members": [{"member": "AlMe3", "note": "2p3/2 of Al, bonded to 3 N of the surface; counted from free AlMe3's Al bonded to 3 C; its sort is unchecked against measurements", "r²SCAN": 0.98, "HSE06": 0.99, "PBEsol": 0.83}, {"member": "GaMe3", "note": "2p3/2 of Ga, bonded to 3 N of the surface; counted from free GaMe3's Ga bonded to 3 C; its sort is unchecked against measurements", "r²SCAN": 0.78, "HSE06": 0.85, "PBEsol": 0.66}, {"member": "InMe3", "note": "3d5/2 of In, bonded to 3 N of the surface; counted from free InMe3's In bonded to 3 C; its sort is unchecked against measurements", "r²SCAN": 0.6, "HSE06": 0.62, "PBEsol": 0.43}], "agreement": {"margin": 0.1, "all methods": {"on_each_member's_sign": {"agree": 3, "disagree": 0}, "on_each_pair's_order": {"agree": 3, "disagree": 0}}, "HSE06 against r²SCAN": {"on_each_member's_sign": {"agree": 3, "disagree": 0}, "on_each_pair's_order": {"agree": 3, "disagree": 0}, "mean_difference": 0.0333, "mean_absolute_difference_as_percent_of_the_mean_size": 4.2, "mean_absolute_difference_in_changes_between_members_as_percent_of_their_mean_size": 15.8}, "PBEsol against r²SCAN": {"on_each_member's_sign": {"agree": 3, "disagree": 0}, "on_each_pair's_order": {"agree": 3, "disagree": 0}, "mean_difference": -0.147, "mean_absolute_difference_as_percent_of_the_mean_size": 18.6, "mean_absolute_difference_in_changes_between_members_as_percent_of_their_mean_size": 13.2}}}, {"quantity": "C 1s binding energy from the clean face's vacuum level, in eV", "methods_and_checks": ["Plane-wave PAW DFT in VASP 6.6.1, as the difference of total energies with and without a core hole, corrected on a surface for the hole's periodic images. Each functional takes the same structure, which r²SCAN+rVV10 in our DFT code relaxed, mostly from a learned potential's proposal. Each element's binding energies are tied to one measured line, so the functionals' agreement on their size shows little, and it's their changes between members that test them. The runs have a frozen core, and on our test molecules r²SCAN's 2p shifts of Al, Si, P and S were on average 6 to 7% larger than all-electron PySCF's, by up to 0.6 eV, and some metals' were off by as large a share or more. A small shift whose initial- and final-state parts nearly cancel can be off by a larger one. A member with unlike atoms of an element gives the sort that its note names. Unless the quantity names an element, that atom can be of another element from one member to the next, as the one that binds comes first. Outside metals each face has its own zero, its vacuum level, so a change of binding energy between faces includes that of their potentials, and spectra wouldn't show it as it stands. Members can differ in their site and coverage, and their own records have the known errors."], "members": [{"member": "AlMe3", "note": "1s of C in CH3, bonded to 3 H, and to Si of the surface; its sort is unchecked against measurements", "r²SCAN": 289.43, "HSE06": 289.44, "PBEsol": 289.49}, {"member": "GaMe3", "note": "1s of C in CH3, bonded to 3 H, and to Si of the surface; its sort is unchecked against measurements", "r²SCAN": 289.42, "HSE06": 289.44, "PBEsol": 289.49}, {"member": "InMe3", "note": "1s of C in CH3, bonded to 3 H, and to Si of the surface; its sort is unchecked against measurements", "r²SCAN": 289.5, "HSE06": 289.52, "PBEsol": 289.56}], "agreement": {"margin": 0.1, "all methods": {"on_each_member's_sign": {"agree": 3, "disagree": 0}, "on_each_pair's_order": {"agree": 0, "disagree": 0, "too_close_to_tell": 3}}, "HSE06 against r²SCAN": {"on_each_member's_sign": {"agree": 3, "disagree": 0}, "on_each_pair's_order": {"agree": 0, "disagree": 0, "too_close_to_tell": 3}, "mean_difference": 0.0167, "mean_absolute_difference_as_percent_of_the_mean_size": 0.0, "mean_absolute_difference_in_changes_between_members_as_percent_of_their_mean_size": null}, "PBEsol against r²SCAN": {"on_each_member's_sign": {"agree": 3, "disagree": 0}, "on_each_pair's_order": {"agree": 0, "disagree": 0, "too_close_to_tell": 3}, "mean_difference": 0.0633, "mean_absolute_difference_as_percent_of_the_mean_size": 0.0, "mean_absolute_difference_in_changes_between_members_as_percent_of_their_mean_size": null}}}, {"quantity": "shift from the substrate's own line, of a surface atom that the species has changed, in eV", "methods_and_checks": ["Plane-wave PAW DFT in VASP 6.6.1, as the difference of total energies with and without a core hole, corrected on a surface for the hole's periodic images. Each functional takes the same structure, which r²SCAN+rVV10 in our DFT code relaxed, mostly from a learned potential's proposal. Each element's binding energies are tied to one measured line, so the functionals' agreement on their size shows little, and it's their changes between members that test them. The runs have a frozen core, and on our test molecules r²SCAN's 2p shifts of Al, Si, P and S were on average 6 to 7% larger than all-electron PySCF's, by up to 0.6 eV, and some metals' were off by as large a share or more. A small shift whose initial- and final-state parts nearly cancel can be off by a larger one. A member with unlike atoms of an element gives the sort that its note names. Unless the quantity names an element, that atom can be of another element from one member to the next, as the one that binds comes first. Outside metals each face has its own zero, its vacuum level, so a change of binding energy between faces includes that of their potentials, and spectra wouldn't show it as it stands. Members can differ in their site and coverage, and their own records have the known errors."], "members": [{"member": "AlMe3", "note": "2p3/2 of surface Si bonded to 3 N, and to C of the species; its sort is unchecked against measurements", "r²SCAN": 0.19, "HSE06": 0.22, "PBEsol": 0.21}, {"member": "GaMe3", "note": "2p3/2 of surface Si bonded to 3 N, and to C of the species; its sort is unchecked against measurements", "r²SCAN": 0.17, "HSE06": 0.2, "PBEsol": 0.19}, {"member": "InMe3", "note": "2p3/2 of surface Si bonded to 3 N, and to C of the species; its sort is unchecked against measurements", "r²SCAN": 0.08, "HSE06": 0.11, "PBEsol": 0.1}], "agreement": {"margin": 0.1, "all methods": {"on_each_member's_sign": {"agree": 2, "disagree": 0, "too_close_to_tell": 1}, "on_each_pair's_order": {"agree": 1, "disagree": 0, "too_close_to_tell": 2}}, "HSE06 against r²SCAN": {"on_each_member's_sign": {"agree": 2, "disagree": 0, "too_close_to_tell": 1}, "on_each_pair's_order": {"agree": 1, "disagree": 0, "too_close_to_tell": 2}, "mean_difference": 0.03, "mean_absolute_difference_as_percent_of_the_mean_size": 20.5, "mean_absolute_difference_in_changes_between_members_as_percent_of_their_mean_size": null}, "PBEsol against r²SCAN": {"on_each_member's_sign": {"agree": 2, "disagree": 0, "too_close_to_tell": 1}, "on_each_pair's_order": {"agree": 1, "disagree": 0, "too_close_to_tell": 2}, "mean_difference": 0.02, "mean_absolute_difference_as_percent_of_the_mean_size": 13.6, "mean_absolute_difference_in_changes_between_members_as_percent_of_their_mean_size": null}}}]}